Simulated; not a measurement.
{"series": "Sc(CH3NC(CH3)NCH2)(Me-amd)2* → Sc(Me-amd)2* + CH3NC(CH3)NCH2* (Me-amd is N,N'-dimethylacetamidinate, C4H9N2), on the clean faces of conductors", "what_changes": "the face", "about": "These values are gathered from the members' own records, and the series may have further members that aren't given here. A pair of members is compared in the methods that have both. The methods disagree on it if two put it in opposite orders, each by more than any stated margin, and it's otherwise too close to tell if one is within that margin. Signs are counted likewise. A percentage is null where the mean size is within the margin. Agreement between methods doesn't show that they're right.", "quantities": [{"quantity": "the reaction's energy, in eV", "methods_and_checks": ["Plane-wave PAW DFT. rev-vdW-DF2 made the structures and vibrations, from starts that learned potentials proposed, and r²SCAN+rVV10, optB88-vdW and RPBE are single points on those structures. optB88-vdW is close kin to rev-vdW-DF2, so their agreement shows little, and RPBE has no dispersion, so it binds large fragments too weakly. A star marks what is adsorbed. Each fragment is alone in its cell on a clean face, where a film that grows is crowded and rough. Energies are electronic, with no zero-point energy unless they say so. Against 9 binding energies of H, O and small molecules on Ru, Rh and Ir, derived from measurements, the mean absolute error was 0.33 eV (29% of the mean size) in rev-vdW-DF2, 0.49 (43%) in r²SCAN+rVV10, 0.33 (29%) in optB88-vdW and 0.29 (25%) in RPBE. In rev-vdW-DF2, all of them were too strong. RPBE's error is mostly that of NH₃ and two alkanes, which it binds too weakly or not at all. In rev-vdW-DF2, 7 differences between them of over 0.2 eV (0.61 on average) were 25% off, and 100% had the right sign. So rev-vdW-DF2 missed our pass mark (0.2 eV and 25%, with differences under 50% off and 85% right in sign). Trends between faces are barely tested. No measured case had a halogen, a precursor or a large ligand, or was on Mo or a compound. In all 26 whole reactions that were checked against tabulated enthalpies (of metal halides, carbonyls and RuO₄), all four methods put the way from the gaseous precursor to the film too far uphill, by a mean 1.6 to 1.9 eV a molecule (47% to 57% of the mean size). Their spread doesn't show this error, and how it's shared among the steps is unknown."], "members": [{"member": "Al₃Sc(111)", "rev-vdW-DF2": -0.3, "r²SCAN+rVV10": -0.32, "optB88-vdW": -0.24, "RPBE": -0.71}, {"member": "ScSi(010)", "rev-vdW-DF2": -0.38, "r²SCAN+rVV10": -0.25, "optB88-vdW": -0.34, "RPBE": -0.52}], "agreement": {"margin": 0.05, "all methods but RPBE": {"on_each_member's_sign": {"agree": 2, "disagree": 0}, "on_each_pair's_order": {"agree": 0, "disagree": 1}}, "all methods": {"on_each_member's_sign": {"agree": 2, "disagree": 0}, "on_each_pair's_order": {"agree": 0, "disagree": 1}}, "r²SCAN+rVV10 against rev-vdW-DF2": {"on_each_member's_sign": {"agree": 2, "disagree": 0}, "on_each_pair's_order": {"agree": 0, "disagree": 1}, "mean_difference": 0.055, "mean_absolute_difference_as_percent_of_the_mean_size": 22.1, "mean_absolute_difference_in_changes_between_members_as_percent_of_their_mean_size": 187.5}, "optB88-vdW against rev-vdW-DF2": {"on_each_member's_sign": {"agree": 2, "disagree": 0}, "on_each_pair's_order": {"agree": 1, "disagree": 0}, "mean_difference": 0.05, "mean_absolute_difference_as_percent_of_the_mean_size": 14.7, "mean_absolute_difference_in_changes_between_members_as_percent_of_their_mean_size": 25.0}, "RPBE against rev-vdW-DF2": {"on_each_member's_sign": {"agree": 2, "disagree": 0}, "on_each_pair's_order": {"agree": 0, "disagree": 1}, "mean_difference": -0.275, "mean_absolute_difference_as_percent_of_the_mean_size": 80.9, "mean_absolute_difference_in_changes_between_members_as_percent_of_their_mean_size": 337.5}}}, {"quantity": "the barrier, as the rise from the reactants to the highest of them, the top and the products, in eV", "methods_and_checks": ["Plane-wave PAW DFT. rev-vdW-DF2 made the structures and vibrations, from starts that learned potentials proposed, and r²SCAN+rVV10, optB88-vdW and RPBE are single points on those structures. optB88-vdW is close kin to rev-vdW-DF2, so their agreement shows little, and RPBE has no dispersion, so it binds large fragments too weakly. A star marks what is adsorbed. Each fragment is alone in its cell on a clean face, where a film that grows is crowded and rough. Energies are electronic, with no zero-point energy unless they say so. Against 15 barriers of small molecules on Ru, Rh, Ir and NiAl, derived from measurements (three are those of functionals that match molecular beams, one of them RPBE), the mean absolute error was 0.41 eV (46% of the mean size) in rev-vdW-DF2, 0.50 (55%) in r²SCAN+rVV10, 0.35 (39%) in optB88-vdW and 0.16 (18%) in RPBE. On average rev-vdW-DF2 put the 7 from the gas 0.56 eV (77%) too low, the 5 splittings on the surface 0.29 eV (31%) too low and the 3 recombinations 0.28 eV (22%) too high. In rev-vdW-DF2, 29 differences between them of over 0.2 eV (0.87 on average) were 58% off, and 86% had the right sign. So rev-vdW-DF2 missed our pass mark (0.2 eV and 25%, with differences under 50% off and 85% right in sign). RPBE met it. Trends between faces are barely tested. No measured case had a halogen, a precursor or a large ligand, or was on Mo or a silicide. In all 26 whole reactions that were checked against tabulated enthalpies (of metal halides, carbonyls and RuO₄), all four methods put the way from the gaseous precursor to the film too far uphill, by a mean 1.6 to 1.9 eV a molecule (47% to 57% of the mean size). Their spread doesn't show this error, and how it's shared among the steps is unknown."], "members": [{"member": "Al₃Sc(111)", "rev-vdW-DF2": 0.52, "r²SCAN+rVV10": 0.55, "optB88-vdW": 0.54, "RPBE": 0.47}, {"member": "ScSi(010)", "rev-vdW-DF2": 0.78, "r²SCAN+rVV10": 0.84, "optB88-vdW": 0.73, "RPBE": 0.88}], "agreement": {"margin": 0.05, "all methods but RPBE": {"on_each_member's_sign": {"agree": 2, "disagree": 0}, "on_each_pair's_order": {"agree": 1, "disagree": 0}}, "all methods": {"on_each_member's_sign": {"agree": 2, "disagree": 0}, "on_each_pair's_order": {"agree": 1, "disagree": 0}}, "r²SCAN+rVV10 against rev-vdW-DF2": {"on_each_member's_sign": {"agree": 2, "disagree": 0}, "on_each_pair's_order": {"agree": 1, "disagree": 0}, "mean_difference": 0.045, "mean_absolute_difference_as_percent_of_the_mean_size": 6.9, "mean_absolute_difference_in_changes_between_members_as_percent_of_their_mean_size": 11.5}, "optB88-vdW against rev-vdW-DF2": {"on_each_member's_sign": {"agree": 2, "disagree": 0}, "on_each_pair's_order": {"agree": 1, "disagree": 0}, "mean_difference": -0.015, "mean_absolute_difference_as_percent_of_the_mean_size": 5.4, "mean_absolute_difference_in_changes_between_members_as_percent_of_their_mean_size": 26.9}, "RPBE against rev-vdW-DF2": {"on_each_member's_sign": {"agree": 2, "disagree": 0}, "on_each_pair's_order": {"agree": 1, "disagree": 0}, "mean_difference": 0.025, "mean_absolute_difference_as_percent_of_the_mean_size": 11.5, "mean_absolute_difference_in_changes_between_members_as_percent_of_their_mean_size": 57.7}}}]}